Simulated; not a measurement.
{"formula": "AgGaO2", "space_group": "R-3m", "property": "the elastic constants, and the bulk, shear and Young's moduli", "method": {"name": "small strains, starting from the crystal as relaxed in revPBE", "program": "our DFT code", "run_in": "revPBE", "as_run": ["Our DFT code strained the relaxed crystal, in revPBE."], "in_general": "The cell is strained slightly along each independent direction, its atoms are relaxed, and the elastic constants are read from the stresses, in the ground state's own method and magnetic order. The moduli are Hill's means for a dense polycrystal at 0 K. They say how a perfect crystal gives at first, and nothing of when it yields or breaks. Our DFT code, VASP or ABINIT gives the forces and stresses, and our own scripts fit the constants to them. Outside our DFT code they also relax the atoms, and they correct VASP's stress for its cutoff."}, "notes": ["Our DFT code strained the relaxed crystal, in revPBE."], "caution": "Some of these results are doubtful; see the notes after them.", "values": {"bulk_modulus_in_GPa": 126, "shear_modulus_in_GPa": 44, "Young's_modulus_in_GPa": 119}, "structure": {"cell": {"a": 3.06, "c": 18.917}, "sites": [["Ag", "3a", 0, 0, 0], ["Ga", "3b", 0, 0, 0.5], ["O", "6c", 0, 0, 0.113]], "relaxed_in": "revPBE", "starting_structure": "a calculated one from the Open Quantum Materials Database"}, "notes_on_the_results": {"notes": ["Elastic constants in GPa (atoms relaxed under strains of about 1%, x along a and y in the plane of a and b): C₁₁ = 205, C₁₂ = 75.7, C₁₃ = 60.0, C₃₃ = 353, C₄₄ = 16.8, C₁₄ = 3.8.", "A polycrystal, by Hill's mean: bulk modulus 126 GPa, shear modulus 44.2 GPa, Young's modulus 119 GPa, Poisson's ratio 0.34. The crystal is so anisotropic that the mean is only a rough guide, since Reuss's and Voigt's bounds put the shear modulus between 31.1 and 57.4 GPa."]}, "run_times": {"this_calculation": ["Our DFT code, revPBE relaxation in a fixed cell for the elastic constants, 2 runs (4 atoms, 1,323 k-points, 3 steps): 6 to 7 s each on 16 vCPUs (Intel Xeon).", "Our DFT code, revPBE relaxation in a fixed cell for the elastic constants, 2 runs (4 atoms, 1,323 k-points, 3 steps): 13 to 14 s each on 4 vCPUs (AMD EPYC).", "Together these used 5.3 vCPU-minutes."]}}